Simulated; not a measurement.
{"material": "amorphous SiO₂/largely crystalline HfO₂ with an oxide layer of 75% Tc and 25% Nb", "family": "dipole layers between amorphous silica and largely crystalline hafnia", "design": {"dopant": "Nb", "codopant": "Tc", "share": 75}, "added_cations_1e14_per_cm2": {"Nb": 1.81, "Tc": 5.44}, "method": "Learned potentials made this structure. NEP89 quenched the two films, and PET-MAD relaxed them, and then, with every mass set to 25 u, melted the middle of the stack at 5000 K, held it at 3200 K for 4.5 ps, cooled it to 1400 K in 9 ps and then to 100 K, and relaxed it. r²SCAN at 500 eV (PAW, Γ point, dipole correction) then relaxed it for up to 12 steps, towards 0.12 eV/Å. Atoms tagged 0 stayed where the potentials put them, and those tagged 2 moved as one body. The undoped stacks' and crystalline oxides' values were calculated beforehand in the DFT code, with the same PAW files. A threshold shift is the vacuum step of a blank, which is the same stack with a layer of HfO₂, less this stack's. In trials with Tc alone, no chain of bonds joined the silica to the hafnia in 8 of 11 cells. The shift of such a cell is that of two separate faces with the oxide between them, and not of a bonded gate stack.", "check_against_measurements": "This method missed its check: for six elements, differences between mean shifts were 0.32 V off, where 0.25 was allowed and predicting no change gives 0.44. That supports a large change's direction, and not its size. The other quantities are unchecked. No measured shift was compared for Nb. No measured shift was compared for Tc.", "limits": "There is no silicon channel, gate metal or fixed charge, and the layer was put at the interface by hand. The potentials have no explicit long-range electrostatics. PET-MAD's energies favour large dipoles more than r²SCAN's do, so it probably exaggerates differences between layers. The slab's free faces can set its gap. The melt's height is fixed by an assumed volume for each oxide, which the added thickness mostly repeats.", "note": "This is one small glass. Its step scatters from glass to glass by 0.6 to 1.2 V, depending on the layer, so only the mean of many is a prediction. A state's shares are as the DFT code divides it among the atoms, and another division would give other shares.", "zero_of_the_shifts": "The blank only adds HfO₂ to HfO₂, which should shift nothing, yet its vacuum step lies 0.26 ± 0.05 V from that of the stack with no layer, for an unknown cause. So the zero of these shifts is unsure by about that much, and those from the blank were mostly more negative than the measured ones.", "r2SCAN": {"vacuum_step_hafnia_less_silica_eV": -1.66, "slab_gap_eV": 1.146, "highest_filled_state_shares": {"O": 0.96, "Si": 0.0, "Hf": 0.04, "Tc": 0.0, "Nb": 0.0}, "lowest_empty_state_shares": {"O": 0.47, "Si": 0.0, "Hf": 0.04, "Tc": 0.5, "Nb": 0.0}, "threshold_shift_V": -0.036, "largest_force_left_eV_per_angstrom": 0.45, "dopants": {"Nb": {"effective_coordination_number": 4.47, "oxygen_bond_angstrom": 1.917, "share_of_its_oxygens_on_Si": 0.0, "share_of_its_oxygens_on_Hf": 0.56}, "Tc": {"effective_coordination_number": 3.97, "oxygen_bond_angstrom": 1.724, "share_of_its_oxygens_on_Si": 0.0, "share_of_its_oxygens_on_Hf": 0.52}}, "Si_O_Si_bridges": 48, "oxygens_on_one_Si": 0, "O_O_bonds": 0}, "structure_from_the_learned_potentials": {"cell_angstrom": [10.5, 10.5, 32.0], "elements": "O O O O O Si Si O O O O O O O Si O O Si O O O Si Si Si Si O O Si O O O Si O Si O O O O O O O Si O O O Si O Si O O Si Si O O Si O Si O O Si Si O O O Si O Si O O Si O Si O O O O Hf Hf O Hf Hf O O O O O O O O Hf O O Hf Hf O Hf O Hf Hf O O O Hf O Hf Hf O Hf O Hf O O O O Hf O Hf Hf O Hf O Hf O Hf O O O O O O O O O O O O O O O Hf Hf Hf O O O O Tc Nb O Tc O O O O O O O O Tc O Tc O O O O O O Tc O O O Nb Tc O O O O O", "tags": "0001000011000001111000010111010011111001001001101011111011010011100111102112122122111112222121222111112112221121221212221112111222121122212121121111111111111111111111111111111111", "positions_angstrom": [[8.595, 2.858, 5.315], [7.49, 2.323, 7.625], [4.572, 2.184, 7.91], [4.377, 6.36, 12.18], [8.938, 7.068, 8.567], [7.246, 3.088, 6.216], [4.482, 1.883, 6.32], [7.182, 4.684, 6.499], [7.832, 3.019, 11.817], [4.916, 0.036, 9.436], [0.291, 10.341, 7.98], [3.583, 8.041, 5.863], [9.866, 8.601, 6.274], [5.073, 6.066, 6.427], [10.054, 2.414, 5.917], [9.989, 4.626, 11.65], [1.878, 5.58, 12.154], [4.881, 1.652, 9.383], [3.741, 2.144, 10.42], [5.875, 2.416, 5.636], [7.478, 7.368, 6.465], [3.532, 6.531, 6.467], [8.811, 2.454, 8.547], [4.515, 7.963, 11.92], [6.568, 6.095, 7.002], [8.798, 3.752, 9.468], [2.491, 10.023, 10.493], [3.902, 2.186, 12.045], [2.935, 6.519, 7.988], [3.404, 4.973, 10.09], [10.207, 0.818, 5.579], [3.209, 9.513, 6.451], [3.662, 3.736, 12.455], [10.155, 8.817, 11.781], [0.844, 9.67, 12.512], [2.88, 1.039, 12.619], [9.014, 1.152, 9.47], [2.65, 5.409, 5.654], [6.499, 6.269, 8.623], [6.298, 2.157, 9.974], [4.184, 0.282, 6.075], [2.167, 3.931, 6.195], [0.967, 5.708, 9.685], [8.343, 9.506, 8.092], [10.048, 2.59, 7.527], [7.675, 6.801, 9.624], [5.453, 1.852, 12.444], [9.527, 10.202, 8.989], [7.814, 5.675, 10.793], [0.786, 3.398, 5.491], [3.374, 5.154, 11.722], [2.387, 10.051, 12.126], [9.986, 9.4, 10.285], [4.302, 8.172, 10.301], [0.555, 5.794, 11.27], [2.064, 4.099, 7.829], [3.694, 9.478, 9.549], [3.371, 8.862, 12.664], [1.741, 9.798, 5.855], [8.564, 4.233, 10.986], [8.673, 8.107, 7.298], [3.147, 9.31, 8.053], [10.494, 7.252, 11.635], [5.949, 8.555, 12.435], [7.298, 9.119, 11.719], [3.262, 2.797, 5.79], [2.335, 5.307, 8.9], [7.359, 8.218, 10.352], [7.259, 0.245, 11.54], [6.776, 1.798, 11.491], [8.705, 8.9, 12.522], [0.245, 10.005, 6.39], [3.918, 2.739, 26.618], [5.281, 2.654, 23.07], [10.029, 4.616, 19.131], [1.477, 2.738, 26.679], [9.804, 8.008, 22.161], [2.626, 4.488, 26.253], [9.126, 7.987, 24.664], [9.283, 4.603, 22.41], [0.038, 6.237, 25.154], [9.167, 9.742, 26.614], [6.366, 9.724, 20.002], [5.078, 7.527, 21.66], [1.775, 5.741, 17.805], [5.38, 9.905, 22.973], [7.551, 3.906, 17.824], [9.166, 2.742, 26.617], [6.725, 2.74, 26.672], [2.625, 0.987, 26.252], [6.406, 0.99, 24.853], [7.416, 7.452, 19.174], [7.872, 4.489, 26.246], [2.57, 4.488, 22.693], [1.477, 9.736, 26.677], [0.04, 2.739, 25.148], [9.129, 0.996, 24.661], [0.918, 5.89, 19.914], [3.977, 1.023, 22.579], [10.197, 6.276, 23.163], [1.707, 3.039, 16.87], [9.441, 9.472, 20.387], [2.626, 7.986, 26.254], [3.51, 8.956, 19.808], [5.322, 1.075, 18.988], [5.288, 6.24, 25.144], [6.402, 4.49, 24.855], [7.873, 7.988, 26.246], [7.646, 8.489, 22.111], [1.662, 2.092, 18.752], [3.878, 0.99, 24.667], [0.556, 1.171, 20.374], [6.726, 6.24, 26.67], [3.919, 9.742, 26.624], [6.828, 6.641, 21.19], [3.877, 7.994, 24.667], [3.087, 7.886, 21.725], [7.875, 0.99, 26.244], [1.154, 0.988, 24.863], [0.041, 9.737, 25.148], [10.072, 2.1, 18.264], [0.766, 1.047, 22.349], [3.381, 1.116, 18.767], [5.288, 2.739, 25.145], [5.985, 5.279, 20.073], [5.858, 1.792, 17.09], [10.27, 2.73, 22.98], [1.152, 4.49, 24.867], [1.479, 6.237, 26.685], [3.922, 6.24, 26.621], [2.911, 6.358, 20.143], [6.727, 9.74, 26.672], [0.2, 8.529, 15.796], [0.843, 4.691, 21.565], [9.123, 4.495, 24.662], [3.875, 4.493, 24.664], [9.167, 6.239, 26.626], [7.789, 0.682, 22.045], [1.154, 7.984, 24.865], [4.113, 4.877, 19.344], [5.288, 9.74, 25.149], [6.042, 3.522, 21.395], [10.48, 9.79, 22.981], [6.404, 7.99, 24.855], [0.751, 10.456, 17.925], [4.081, 2.639, 15.187], [5.268, 3.217, 16.215], [9.509, 0.268, 19.114], [8.138, 3.424, 20.914], [1.417, 4.73, 16.411], [2.69, 6.398, 22.937], [2.666, 8.395, 17.227], [5.291, 3.005, 19.515], [6.406, 3.928, 15.222], [10.326, 4.939, 15.939], [8.954, 6.357, 21.088], [5.116, 9.666, 17.646], [8.175, 6.959, 16.599], [6.682, 9.989, 21.697], [2.349, 3.781, 19.448], [8.623, 7.758, 17.985], [4.721, 6.892, 18.246], [7.92, 1.246, 19.234], [4.464, 4.367, 17.3], [2.407, 2.281, 22.553], [10.143, 0.677, 15.41], [2.65, 10.046, 22.203], [4.011, 8.463, 18.23], [2.233, 10.4, 15.405], [7.104, 5.108, 22.456], [2.418, 5.148, 15.134], [8.698, 3.323, 18.987], [0.731, 10.107, 16.105], [10.144, 7.214, 18.562], [5.356, 1.112, 21.083], [4.097, 4.344, 21.466], [8.683, 9.52, 17.703], [0.972, 7.647, 21.094]]}, "structure_after_r2SCAN": {"cell_angstrom": [10.5, 10.5, 32.0], "elements": "O O O O O Si Si O O O O O O O Si O O Si O O O Si Si Si Si O O Si O O O Si O Si O O O O O O O Si O O O Si O Si O O Si Si O O Si O Si O O Si Si O O O Si O Si O O Si O Si O O O O Hf Hf O Hf Hf O O O O O O O O Hf O O Hf Hf O Hf O Hf Hf O O O Hf O Hf Hf O Hf O Hf O O O O Hf O Hf Hf O Hf O Hf O Hf O O O O O O O O O O O O O O O Hf Hf Hf O O O O Tc Nb O Tc O O O O O O O O Tc O Tc O O O O O O Tc O O O Nb Tc O O O O O", "tags": "0001000011000001111000010111010011111001001001101011111011010011100111102112122122111112222121222111112112221121221212221112111222121122212121121111111111111111111111111111111111", "positions_angstrom": [[8.595, 2.858, 5.315], [7.49, 2.323, 7.625], [4.572, 2.184, 7.91], [4.375, 6.355, 12.185], [8.938, 7.068, 8.567], [7.246, 3.088, 6.216], [4.482, 1.883, 6.32], [7.182, 4.684, 6.499], [7.826, 3.023, 11.812], [4.916, 0.033, 9.451], [0.291, 10.341, 7.98], [3.583, 8.041, 5.863], [9.866, 8.601, 6.274], [5.073, 6.066, 6.427], [10.054, 2.414, 5.917], [9.993, 4.624, 11.646], [1.878, 5.578, 12.158], [4.876, 1.65, 9.381], [3.734, 2.147, 10.412], [5.875, 2.416, 5.636], [7.478, 7.368, 6.465], [3.532, 6.531, 6.467], [8.811, 2.454, 8.547], [4.51, 7.957, 11.912], [6.568, 6.095, 7.002], [8.796, 3.754, 9.467], [2.486, 10.014, 10.488], [3.893, 2.182, 12.033], [2.935, 6.519, 7.988], [3.402, 4.97, 10.091], [10.207, 0.818, 5.579], [3.209, 9.513, 6.451], [3.654, 3.731, 12.456], [10.151, 8.814, 11.775], [0.84, 9.665, 12.512], [2.874, 1.032, 12.609], [9.013, 1.152, 9.47], [2.65, 5.409, 5.654], [6.499, 6.269, 8.623], [6.291, 2.161, 9.975], [4.184, 0.282, 6.075], [2.167, 3.931, 6.195], [0.97, 5.713, 9.687], [8.343, 9.506, 8.092], [10.048, 2.59, 7.527], [7.675, 6.803, 9.619], [5.444, 1.852, 12.435], [9.527, 10.202, 8.989], [7.824, 5.682, 10.789], [0.786, 3.398, 5.491], [3.371, 5.15, 11.719], [2.383, 10.045, 12.116], [9.981, 9.4, 10.285], [4.293, 8.164, 10.299], [0.558, 5.794, 11.268], [2.064, 4.099, 7.829], [3.693, 9.475, 9.547], [3.364, 8.854, 12.656], [1.741, 9.798, 5.855], [8.565, 4.236, 10.982], [8.673, 8.107, 7.298], [3.147, 9.31, 8.053], [10.496, 7.252, 11.628], [5.944, 8.549, 12.426], [7.294, 9.119, 11.714], [3.262, 2.797, 5.79], [2.335, 5.307, 8.9], [7.357, 8.22, 10.348], [7.254, 0.245, 11.542], [6.772, 1.799, 11.487], [8.702, 8.894, 12.519], [0.245, 10.005, 6.39], [3.746, 2.288, 26.566], [5.197, 2.042, 22.891], [9.944, 4.129, 19.08], [1.305, 2.287, 26.626], [9.67, 7.612, 22.101], [2.454, 4.036, 26.201], [8.954, 7.536, 24.612], [9.2, 4.178, 22.359], [-0.134, 5.786, 25.102], [8.995, 9.291, 26.562], [6.506, 9.309, 19.783], [5.068, 7.394, 21.278], [1.669, 5.284, 17.799], [5.151, 9.433, 22.982], [7.431, 3.468, 17.864], [8.994, 2.291, 26.565], [6.553, 2.288, 26.619], [2.453, 0.536, 26.2], [6.234, 0.539, 24.801], [7.308, 6.928, 18.946], [7.7, 4.038, 26.193], [2.437, 4.09, 22.664], [1.305, 9.285, 26.625], [-0.132, 2.288, 25.096], [8.957, 0.545, 24.608], [0.741, 5.463, 19.868], [3.769, 0.514, 22.536], [10.046, 5.867, 23.1], [1.608, 2.625, 16.804], [9.373, 8.991, 20.318], [2.454, 7.535, 26.202], [3.044, 8.397, 19.495], [5.178, 0.558, 18.888], [5.116, 5.789, 25.092], [6.23, 4.039, 24.802], [7.701, 7.537, 26.194], [7.51, 7.985, 22.028], [1.541, 1.638, 18.652], [3.706, 0.539, 24.614], [0.446, 0.726, 20.308], [6.554, 5.789, 26.618], [3.747, 9.291, 26.572], [6.795, 6.232, 20.969], [3.705, 7.542, 24.615], [2.923, 7.5, 21.554], [7.703, 0.539, 26.192], [0.982, 0.537, 24.81], [-0.131, 9.286, 25.095], [9.962, 1.635, 18.179], [0.613, 0.613, 22.296], [3.283, 0.718, 18.552], [5.116, 2.288, 25.093], [5.82, 4.824, 20.028], [5.85, 1.324, 17.053], [10.116, 2.297, 22.92], [0.98, 4.039, 24.815], [1.307, 5.786, 26.633], [3.75, 5.789, 26.569], [2.762, 5.847, 20.117], [6.555, 9.289, 26.62], [0.127, 8.155, 15.607], [0.716, 4.286, 21.541], [8.951, 4.044, 24.61], [3.703, 4.042, 24.612], [8.995, 5.788, 26.574], [7.336, 0.089, 21.966], [0.982, 7.533, 24.813], [3.944, 4.381, 19.377], [5.116, 9.289, 25.096], [5.987, 3.213, 21.451], [10.298, 9.368, 22.927], [6.232, 7.539, 24.803], [0.652, 9.996, 17.812], [4.078, 2.236, 15.152], [5.247, 2.768, 16.218], [9.447, -0.184, 19.076], [8.05, 3.034, 20.912], [1.334, 4.323, 16.361], [2.688, 6.005, 22.807], [2.643, 7.89, 16.798], [5.269, 2.352, 19.751], [6.385, 3.567, 15.298], [10.252, 4.546, 15.868], [8.909, 5.919, 20.926], [4.982, 9.158, 17.623], [8.138, 6.612, 16.366], [6.32, 9.333, 21.525], [2.23, 3.267, 19.457], [8.536, 7.33, 17.804], [4.498, 6.395, 18.178], [7.9, 0.823, 19.276], [4.401, 3.798, 17.393], [2.259, 1.843, 22.51], [9.902, 0.286, 15.359], [2.406, 9.572, 22.148], [3.792, 7.948, 18.009], [2.054, 10.159, 15.293], [7.0, 4.826, 22.393], [2.367, 4.769, 15.125], [8.596, 2.848, 18.971], [0.571, 9.746, 15.973], [10.037, 6.761, 18.404], [4.772, -0.058, 20.854], [3.995, 3.929, 21.49], [8.591, 9.085, 17.601], [0.866, 7.225, 21.057]]}, "run_times": ["melt and quench of 2 cells with the learned potential PET-MAD, 64 runs (178 atoms): 2,289 to 5,426 s each on 4 vCPUs (AMD EPYC, Intel Xeon).", "r²SCAN relaxation, 127 runs (178 atoms): 216 to 880 s each on 16 vCPUs (AMD EPYC, Intel Xeon).", "HSE06 single point, 4 runs (178 atoms): 954 to 1,669 s each on 16 vCPUs (AMD EPYC, Intel Xeon)."]}